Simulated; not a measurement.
{"step": "Rh(EtCp)* → Rh* + (EtCp)*", "abbreviations": {"EtCp": "ethylcyclopentadienyl, C7H9"}, "face": "Rh(111)", "about": "Part of a network of reactions for the thermal atomic layer deposition of Rh on itself. The slab was cut from the crystal at rev-vdW-DF2's lattice (a = 3.811 Å), and is 6.6 Å thick, with its lowest 50% of atoms held. In rev-vdW-DF2's tests of this slab with Cl, CO and an adatom, a finer k-mesh than the energies' moved an energy of adsorption by up to 0.01 eV (0.6%), a wider cell (where the site was the same) by 0.04 eV (2.1%), and more held layers by 0.06 eV (3.0%), where the percentages are of those energies' mean size. The clean slab has no moment in rev-vdW-DF2, but r²SCAN+rVV10 has a magnetic state that is 3 meV an atom lower, which isn't used.", "method": "Plane-wave PAW DFT in our DFT code. rev-vdW-DF2 made the structures and vibrations, from starts that learned potentials proposed, and r²SCAN+rVV10, optB88-vdW and RPBE are single points on those structures. optB88-vdW is close kin to rev-vdW-DF2, so their agreement shows little, and RPBE has no dispersion, so it binds large fragments too weakly. A star marks what is adsorbed. Each fragment is alone in its cell on a clean face, where a film that grows is crowded and rough. Energies are electronic, with no zero-point energy unless they say so. The slab is Rh64, with its lowest 32 atoms held, in a cell of 1.01 nm² by 25 Å, with a dipole correction. Its k-mesh is 2×2 shifted for structures and 3×3 shifted for energies, which are extrapolated from a Gaussian smearing of 0.2 eV. Each energy had a search for lower electronic states. rev-vdW-DF2's also tested for a magnet, and the other methods have spin only where it found one. Wavenumbers are with the slab held still, so by the reduced mass the stretch of a bond to one of its atoms is too low, by up to about half where that atom is much the lighter. Reactants and products are each at their lowest found, and apart, from runs that aren't among those timed here. Atoms count as bonded within 1.22 times the sum of their covalent radii plus 0.1 Å, and hollows of different stacking aren't told apart.", "search": "The learned potential PET-MAD began 64 scans, and refined the lowest. Another learned potential climbed from 32 copies of the lowest tops. DFT tried 4 of the lowest paths, and a lower one may exist. Moves between sites and conformers are taken to be faster than the step. One calculator jumped between all these structures, which is the likely cause of any warning on its trajectory's energy.", "known_errors": ["Against 15 barriers of small molecules on Ru, Rh, Ir and NiAl, derived from measurements (three are those of functionals that match molecular beams, one of them RPBE), the mean absolute error was 0.41 eV (46% of the mean size) in rev-vdW-DF2, 0.50 (55%) in r²SCAN+rVV10, 0.35 (39%) in optB88-vdW and 0.16 (18%) in RPBE. On average rev-vdW-DF2 put the 7 from the gas 0.56 eV (77%) too low, the 5 splittings on the surface 0.29 eV (31%) too low and the 3 recombinations 0.28 eV (22%) too high. In rev-vdW-DF2, 29 differences between them of over 0.2 eV (0.87 on average) were 58% off, and 86% had the right sign. So rev-vdW-DF2 missed our pass mark (0.2 eV and 25%, with differences under 50% off and 85% right in sign). RPBE met it. Trends between faces are barely tested. No measured case had a halogen, a precursor or a large ligand, or was on Mo or a silicide.", "In all 26 whole reactions that were checked against tabulated enthalpies (of metal halides, carbonyls and RuO₄), all four methods put the way from the gaseous precursor to the film too far uphill, by a mean 1.6 to 1.9 eV a molecule (47% to 57% of the mean size). Their spread doesn't show this error, and how it's shared among the steps is unknown.", "A random 162 steps were searched again on PET-MAD alone, about three times as hard and from another seed. In rev-vdW-DF2 its top was over 0.1 eV lower (about 14% of a typical barrier) in 24, and that much higher in 11. Only 10 of the lower ones were converged saddles that lead to the products, and those were at most 0.5 eV lower.", "As a test of the program alone, VASP made r²SCAN+rVV10 single points on the same structures for 1099 steps of smaller fragments without spin. Its barriers differed from our DFT code's by a mean 0.004 eV (0.6% of their mean size), and by at most 0.03."], "outcome": "The top is a saddle that was converged on DFT's forces, with a negative curvature along its mode. DFT relaxations from its two sides gave the structures before and after it. Those could stop at 0.05 eV/Å, so either may be a shelf and no true minimum. It's the highest point of a path of several stages, not all of which DFT followed. The reactants are still whole on both sides of this saddle, so it only changes how they're bound. A further search went on from there towards the products, and its top lies 0.55 eV lower in rev-vdW-DF2.", "top_above_the_reactants_eV": {"r²SCAN+rVV10": 1.0, "optB88-vdW": 1.0, "RPBE": 1.59}, "reaction_energy_eV": {"rev-vdW-DF2": 0.17, "r²SCAN+rVV10": 0.1, "optB88-vdW": 0.25, "RPBE": 0.88, "range": "0.78 eV, 223% of their mean size (0.15 eV without RPBE)", "signs": "agree"}, "rates": {"about": "By transition-state theory, at kT/h over the highest in free energy of the top and the two sides, with no tunnelling, diffusion or count of equivalent paths. Where two fragments meet, a constant is per site, and is to be multiplied by both coverages. The adsorbate's atoms vibrate harmonically on a rigid slab, with imaginary modes and those under 50 cm⁻¹ raised to that, which understates the entropy of what is loosely bound.", "°C": [200, 300, 400], "forward": {"rev-vdW-DF2_zero_point_change_to_the_top_eV": -0.11, "rev-vdW-DF2_prefactor_over_the_top_at_300_°C_per_s": "1.5e+12", "log10_rate_constant_per_s": {"rev-vdW-DF2": [2.8, 4.5, 5.6], "r²SCAN+rVV10": [2.7, 4.4, 5.6], "optB88-vdW": [2.7, 4.4, 5.6], "RPBE": [-3.6, -0.8, 1.1], "range": [6.4, 5.3, 4.5], "range_without_RPBE": [0.1, 0.1, 0.0]}}, "backward": {"rev-vdW-DF2_zero_point_change_to_the_top_eV": -0.05, "rev-vdW-DF2_prefactor_over_the_top_at_300_°C_per_s": "1.3e+13", "log10_rate_constant_per_s": {"rev-vdW-DF2": [4.8, 6.3, 7.3], "r²SCAN+rVV10": [4.0, 5.6, 6.8], "optB88-vdW": [5.5, 6.9, 7.9], "RPBE": [5.9, 7.2, 8.2], "range": [1.9, 1.6, 1.4], "range_without_RPBE": [1.5, 1.3, 1.1]}}}, "in_rev-vdW-DF2": {"apart": {"Rh(EtCp)*": "Rh to 3 Rh", "Rh*": "Rh to 3 Rh", "(EtCp)*": "C to 1 Rh (×5)"}, "along_the_path": {"before": {"eV_against_the_top_on_the_structures_mesh": -0.37, "parting_Rh1–C14_Å": 2.13, "bonded": "Rh to 3 Rh; C to 1 Rh (×2)"}, "top": {"eV_against_the_top_on_the_structures_mesh": 0.0, "parting_Rh1–C14_Å": 2.15, "bonded": "Rh to 3 Rh; C to 1 Rh (×3)"}, "after": {"eV_against_the_top_on_the_structures_mesh": -0.47, "parting_Rh1–C14_Å": 2.04, "bonded": "Rh to 3 Rh; C to 1 Rh (×5)"}}, "at_the_top": {"bonds_to_the_slab_Å": {"Rh1–Rh(s)": [2.5, 2.51, 2.58], "C9–Rh(s)": [2.37], "C10–Rh(s)": [2.2], "C12–Rh(s)": [2.14]}, "own_bonds_Å": {"C2–C6": 1.53, "C6–C9": 1.51, "C9–C10": 1.45, "C10–C12": 1.48, "Rh1–C14": 2.15, "C12–C14": 1.48, "C9–C16": 1.44, "C14–C16": 1.42}, "bader_charge_e": -0.09, "bader_charges_e": {"Rh1": 0.07, "C2": 0.02, "C6": 0.05, "C9": -0.06, "C10": -0.12, "C12": -0.09, "C14": -0.1, "C16": -0.06}, "work_function_eV": {"clean": 5.43, "with_it": 4.25}, "d_band_centre_of_the_bonded_atoms_when_clean_eV": -1.77, "largest_move_of_a_slab_atom_Å": 0.2, "wavenumbers_cm-1": "109i 46 70 80 87 105 151 170 175 224 259 304 332 403 526 567 602 640 732 764 771 803 838 865 920 967 979 1008 1034 1040 1131 1186 1224 1239 1255 1308 1320 1359 1389 1403 1426 1442 2818 2881 2886 2894 2962 2977 3012 3020 3103", "structure_Å": "Rh1 0.00 0.00 1.99; C2 -1.05 -4.97 3.42; H3 -1.28 -4.32 4.27; H4 -1.38 -5.99 3.68; H5 -1.66 -4.64 2.56; C6 0.43 -4.97 3.07; H7 1.03 -5.23 3.97; H8 0.65 -5.78 2.34; C9 0.96 -3.65 2.55; C10 2.33 -3.42 2.10; H11 3.12 -4.16 2.28; C12 2.61 -1.97 2.18; H13 3.60 -1.64 2.52; C14 1.42 -1.37 2.84; H15 1.53 -0.49 3.51; C16 0.47 -2.39 3.03; H17 -0.46 -2.29 3.59; Rh(s) 1.33 0.84 0.04; Rh(s) -0.08 -1.51 0.00; Rh(s) -1.43 0.83 0.01; Rh(s) 1.29 -3.83 0.20; Rh(s) 2.67 -1.50 0.09"}}, "run_times": ["a search for a fragment's poses with the learned potential PET-MAD (81 atoms): 461 s on 16 vCPUs (AMD EPYC).", "a search for a step's saddles with the learned potential PET-MAD, 2 runs (81 atoms): 1,408 to 3,262 s each on 16 vCPUs (AMD EPYC, Intel Xeon).", "rev-vdW-DF2 search for a saddle and its ends in our DFT code, with the learned potential PET-MAD choosing the steps, 3 runs (81 atoms): 515 to 1,872 s each on 16 vCPUs (AMD EPYC).", "rev-vdW-DF2 relaxation of a slab in our DFT code (64 atoms): 27 s on 16 vCPUs (AMD EPYC).", "rev-vdW-DF2 single point on a slab in our DFT code, with a search for lower electronic states, 3 runs (64 to 81 atoms): 18 to 522 s each on 16 vCPUs (AMD EPYC, Intel Xeon).", "r²SCAN+rVV10 single point on a slab in our DFT code, with a search for lower electronic states, 2 runs (64 to 81 atoms): 101 to 231 s each on 16 vCPUs (AMD EPYC, Intel Xeon).", "optB88-vdW single point on a slab in our DFT code, with a search for lower electronic states, 2 runs (64 to 81 atoms): 40 to 46 s each on 16 vCPUs (AMD EPYC).", "RPBE single point on a slab in our DFT code, with a search for lower electronic states, 2 runs (64 to 81 atoms): 29 to 48 s each on 16 vCPUs (AMD EPYC).", "searches for saddles and their ends with a learned potential, and not DFT (81 atoms): 7 s on one shared H100.", "rev-vdW-DF2 force constants of an adsorbate by finite differences in our DFT code, 3 runs (81 atoms): 551 to 1,504 s each on 16 vCPUs (AMD EPYC, Intel Xeon)."]}